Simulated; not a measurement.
{"formula": "K2Cd(CN)4", "space_group": "Fd-3m", "property": "the elastic constants, and the bulk, shear and Young's moduli, in a hybrid", "method": {"name": "small strains in a hybrid, starting from the crystal as relaxed in PBE0", "program": "dft", "run_in": "PBE0", "as_run": ["The DFT code strained the relaxed crystal in PBE0. Its stresses are corrected for a coarse k-mesh by runs of r²SCAN."], "in_general": "The crystal is strained slightly along each independent direction, in the hybrid that relaxed it and its own magnetic order. Each cell's atoms are relaxed on a coarse k-mesh, and r²SCAN's change of stress on a fine one corrects for that, except in a magnetic or correlated insulator, or where a strain nearly closes r²SCAN's gap. The moduli are Hill's means at 0 K. The DFT code relaxes the crystal and each strained cell's atoms, and gives the stresses. Our own scripts combine them and fit the constants."}, "notes": ["The DFT code strained the relaxed crystal in PBE0. Its stresses are corrected for a coarse k-mesh by runs of r²SCAN."], "structure": {"origin_choice": 2, "cell": {"a": 12.972}, "sites": [["K", "16c", 0, 0, 0], ["Cd", "8b", 0.375, 0.375, 0.375], ["C", "32e", 0.2764, 0.2764, 0.2764], ["N", "32e", 0.2249, 0.2249, 0.2249]], "relaxed_in": "PBE0", "starting_structure": "a calculated one from the Materials Project"}, "values": {"bulk_modulus_in_GPa": 15, "shear_modulus_in_GPa": 4, "Young's_modulus_in_GPa": 10}, "notes_on_the_results": {"notes": ["Elastic constants in GPa (atoms relaxed under strains of about 1%): C₁₁ = 21.3, C₁₂ = 12.5, C₄₄ = 3.1.", "A polycrystal, by Hill's mean: bulk modulus 15.4 GPa, shear modulus 3.6 GPa, Young's modulus 10.0 GPa, Poisson's ratio 0.39.", "Held at the hybrid's lattice and not its own, and with its atoms relaxed, r²SCAN gives a bulk modulus of 14.7 GPa and a shear modulus of 3.3 GPa."]}, "run_times": {"this_calculation": ["r²SCAN relaxation in a fixed cell for the elastic constants, 3 runs (22 atoms, 4×4×4 k-mesh, 4 steps): 11 to 18 s each on 16 vCPUs (AMD EPYC), summing to 47 s.", "PBE0 relaxation in a fixed cell for the elastic constants, 2 runs (22 atoms, 2×2×2 k-mesh, 3 steps): 17 to 26 s each on 16 vCPUs (AMD EPYC).", "r²SCAN single point for the elastic constants, 4 runs (22 atoms): from 5 s (2×2×2 k-mesh) to 23 s (4×4×4 k-mesh) on 4 vCPUs, summing to 61 s.", "Together these used 28 vCPU-minutes."]}}